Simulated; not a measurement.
{"step": "CHCHCHCHCHCO* → CCHCHCHCHCO* + H*", "face": "Rh(111)", "about": "Part of a network of reactions for the thermal atomic layer deposition of Rh on itself. The slab was cut from the crystal at rev-vdW-DF2's lattice (a = 3.811 Å), and is 6.6 Å thick, with its lowest 50% of atoms held. In rev-vdW-DF2's tests of this slab with Cl, CO and an adatom, a finer k-mesh than the energies' moved an energy of adsorption by up to 0.01 eV (0.6%), a wider cell (where the site was the same) by 0.04 eV (2.1%), and more held layers by 0.06 eV (3.0%), where the percentages are of those energies' mean size. The clean slab has no moment in rev-vdW-DF2, but r²SCAN+rVV10 has a magnetic state that is 3 meV an atom lower, which isn't used.", "method": "Plane-wave PAW DFT in our DFT code. rev-vdW-DF2 made the structures and vibrations, from starts that learned potentials proposed, and r²SCAN+rVV10, optB88-vdW and RPBE are single points on those structures. optB88-vdW is close kin to rev-vdW-DF2, so their agreement shows little, and RPBE has no dispersion, so it binds large fragments too weakly. A star marks what is adsorbed. Each fragment is alone in its cell on a clean face, where a film that grows is crowded and rough. Energies are electronic, with no zero-point energy unless they say so. The slab is Rh64, with its lowest 32 atoms held, in a cell of 1.01 nm² by 22.5 Å, with a dipole correction. Its k-mesh is 2×2 shifted for structures and 3×3 shifted for energies, which are extrapolated from a Gaussian smearing of 0.2 eV. Each energy had a search for lower electronic states. rev-vdW-DF2's also tested for a magnet, and the other methods have spin only where it found one. Wavenumbers are with the slab held still, so by the reduced mass the stretch of a bond to one of its atoms is too low, by up to about half where that atom is much the lighter. Reactants and products are each at their lowest found, and apart, from runs that aren't among those timed here. Atoms count as bonded within 1.22 times the sum of their covalent radii plus 0.1 Å, and hollows of different stacking aren't told apart.", "search": "The learned potential PET-MAD began 18 scans and 40 guesses with the bonds half made, and refined the lowest, which it also tried at 24 other places. Another learned potential climbed from 32 copies of the lowest tops. DFT tried 2 of the lowest paths, and a lower one may exist. Moves between sites and conformers are taken to be faster than the step. One calculator jumped between all these structures, which is the likely cause of any warning on its trajectory's energy.", "known_errors": ["Against 15 barriers of small molecules on Ru, Rh, Ir and NiAl, derived from measurements (three are those of functionals that match molecular beams, one of them RPBE), the mean absolute error was 0.41 eV (46% of the mean size) in rev-vdW-DF2, 0.50 (55%) in r²SCAN+rVV10, 0.35 (39%) in optB88-vdW and 0.16 (18%) in RPBE. On average rev-vdW-DF2 put the 7 from the gas 0.56 eV (77%) too low, the 5 splittings on the surface 0.29 eV (31%) too low and the 3 recombinations 0.28 eV (22%) too high. In rev-vdW-DF2, 29 differences between them of over 0.2 eV (0.87 on average) were 58% off, and 86% had the right sign. So rev-vdW-DF2 missed our pass mark (0.2 eV and 25%, with differences under 50% off and 85% right in sign). RPBE met it. Trends between faces are barely tested. No measured case had a halogen, a precursor or a large ligand, or was on Mo or a silicide.", "A random 162 steps were searched again on PET-MAD alone, about three times as hard and from another seed. In rev-vdW-DF2 its top was over 0.1 eV lower (about 14% of a typical barrier) in 24, and that much higher in 11. Only 10 of the lower ones were converged saddles that lead to the products, and those were at most 0.5 eV lower.", "As a test of the program alone, VASP made r²SCAN+rVV10 single points on the same structures for 1099 steps of smaller fragments without spin. Its barriers differed from our DFT code's by a mean 0.004 eV (0.6% of their mean size), and by at most 0.03."], "outcome": "The top is a saddle that was converged on DFT's forces, with a negative curvature along its mode. DFT relaxations from its two sides gave the structures before and after it. Those could stop at 0.05 eV/Å, so either may be a shelf and no true minimum.", "top_above_the_reactants_eV": {"rev-vdW-DF2": 0.34, "r²SCAN+rVV10": 0.32, "optB88-vdW": 0.4, "RPBE": 0.37, "range": "0.08 eV, 22% of their mean size (0.08 eV without RPBE)"}, "reaction_energy_eV": {"rev-vdW-DF2": -0.23, "r²SCAN+rVV10": -0.3, "optB88-vdW": -0.18, "RPBE": -0.21, "range": "0.12 eV, 52% of their mean size (0.12 eV without RPBE)", "signs": "agree"}, "rates": {"about": "By transition-state theory, at kT/h over the highest in free energy of the top and the two sides, with no tunnelling, diffusion or count of equivalent paths. Where two fragments meet, a constant is per site, and is to be multiplied by both coverages. The adsorbate's atoms vibrate harmonically on a rigid slab, with imaginary modes and those under 50 cm⁻¹ raised to that, which understates the entropy of what is loosely bound.", "°C": [200, 300, 400], "forward": {"rev-vdW-DF2_zero_point_change_to_the_top_eV": -0.13, "rev-vdW-DF2_prefactor_over_the_top_at_300_°C_per_s": "8.6e+12", "log10_rate_constant_per_s": {"rev-vdW-DF2": [10.5, 11.0, 11.4], "r²SCAN+rVV10": [10.8, 11.2, 11.5], "optB88-vdW": [9.9, 10.5, 10.9], "RPBE": [10.2, 10.8, 11.1], "range": [0.9, 0.7, 0.6], "range_without_RPBE": [0.9, 0.7, 0.6]}}, "backward": {"rev-vdW-DF2_zero_point_change_to_the_top_eV": -0.02, "rev-vdW-DF2_prefactor_over_the_top_at_300_°C_per_s": "1.2e+13", "log10_rate_constant_per_s": {"rev-vdW-DF2": [7.1, 8.2, 9.0], "r²SCAN+rVV10": [6.6, 7.8, 8.6], "optB88-vdW": [7.1, 8.2, 8.9], "RPBE": [7.0, 8.1, 8.9], "range": [0.5, 0.4, 0.4], "range_without_RPBE": [0.5, 0.4, 0.4]}}}, "in_rev-vdW-DF2": {"apart": {"CHCHCHCHCHCO*": "C to 3 Rh (×2); C to 1 Rh (×4); O to 1 Rh", "CCHCHCHCHCO*": "C to 3 Rh (×2); C to 1 Rh (×4); O to 1 Rh", "H*": "H to 3 Rh"}, "along_the_path": {"before": {"eV_against_the_top_on_the_structures_mesh": -0.33, "parting_C1–H2_Å": 1.12, "bonded": "C to 3 Rh (×2); C to 1 Rh (×4); O to 1 Rh"}, "top": {"eV_against_the_top_on_the_structures_mesh": 0.0, "parting_C1–H2_Å": 1.58, "bonded": "C to 3 Rh (×2); H to 1 Rh; C to 1 Rh (×4); O to 1 Rh"}, "after": {"eV_against_the_top_on_the_structures_mesh": -0.59, "parting_C1–H2_Å": 3.24, "bonded": "C to 3 Rh (×2); H to 3 Rh; C to 1 Rh (×4); O to 1 Rh"}}, "at_the_top": {"bonds_to_the_slab_Å": {"C1–Rh(s)": [1.97, 2.01, 2.06], "H2–Rh(s)": [1.63], "C3–Rh(s)": [2.2], "C5–Rh(s)": [2.25], "C7–Rh(s)": [2.16], "C9–Rh(s)": [2.2], "C11–Rh(s)": [2.05, 2.25, 2.44], "O12–Rh(s)": [2.11]}, "own_bonds_Å": {"C1–C3": 1.42, "C3–C5": 1.47, "C5–C7": 1.44, "C7–C9": 1.46, "C9–C11": 1.44, "C11–O12": 1.28}, "bader_charge_e": -0.71, "bader_charges_e": {"C1": -0.3, "C3": -0.04, "C5": -0.06, "C7": -0.05, "C9": -0.06, "C11": 0.59, "O12": -1.02}, "work_function_eV": {"clean": 5.43, "with_it": 4.72}, "d_band_centre_of_the_bonded_atoms_when_clean_eV": -1.77, "largest_move_of_a_slab_atom_Å": 0.21, "wavenumbers_cm-1": "780i 135 178 208 263 318 336 358 383 390 445 473 496 539 553 609 770 776 803 819 859 943 989 1103 1176 1203 1291 1347 1377 1404 1412 1833 3008 3018 3028 3036", "structure_Å": "C1 0.00 0.00 1.31; H2 1.30 -0.75 1.81; C3 -1.13 -0.28 2.13; H4 -1.14 -1.16 2.79; C5 -2.28 0.62 2.23; H6 -3.16 0.12 2.65; C7 -2.39 2.05 2.24; H8 -3.33 2.42 2.68; C9 -1.35 3.08 2.20; H10 -1.47 3.93 2.89; C11 -0.03 2.85 1.68; O12 1.02 3.47 2.07; Rh(s) -1.34 -0.89 0.03; Rh(s) 1.41 -0.87 0.18; Rh(s) 0.10 1.55 0.10; Rh(s) -2.71 1.46 0.19; Rh(s) -1.33 3.80 0.12; Rh(s) 1.48 3.84 0.05"}}, "run_times": ["a search for a fragment's poses with the learned potential PET-MAD (76 atoms): 547 s on 16 vCPUs (AMD EPYC).", "a search for a step's saddles with the learned potential PET-MAD (76 atoms): 1,293 s on 16 vCPUs (Intel Xeon).", "rev-vdW-DF2 search for a saddle and its ends in our DFT code, with the learned potential PET-MAD choosing the steps (76 atoms): 454 s on 16 vCPUs (AMD EPYC).", "rev-vdW-DF2 relaxation of a slab in our DFT code (64 atoms): 27 s on 16 vCPUs (AMD EPYC).", "rev-vdW-DF2 single point on a slab in our DFT code, with a search for lower electronic states, 3 runs (64 to 76 atoms): 21 to 377 s each on 16 vCPUs (AMD EPYC, Intel Xeon).", "r²SCAN+rVV10 single point on a slab in our DFT code, with a search for lower electronic states, 2 runs (64 to 76 atoms): 103 to 274 s each on 16 vCPUs (AMD EPYC, Intel Xeon).", "optB88-vdW single point on a slab in our DFT code, with a search for lower electronic states, 2 runs (64 to 76 atoms): 43 to 174 s each on 16 vCPUs (AMD EPYC, Intel Xeon).", "RPBE single point on a slab in our DFT code, with a search for lower electronic states, 2 runs (64 to 76 atoms): 26 to 51 s each on 16 vCPUs (AMD EPYC).", "searches for saddles and their ends with a learned potential, and not DFT (76 atoms): 17 s on one shared H100.", "rev-vdW-DF2 force constants of an adsorbate by finite differences in our DFT code, 2 runs (76 atoms): 462 to 601 s each on 16 vCPUs (AMD EPYC)."]}